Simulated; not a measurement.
{"formula": "YZrRh2", "space_group": "P4/mmm", "property": "relaxed structure and formation energy", "method": {"name": "r²SCAN", "program": "dft", "known_error": "On alloys and other crystals with few anions or none in our tests, it missed measured formation enthalpies by 0.05 eV per atom and volumes by 1.5% on average. Its competing phases and elements may have used any of our builds. Put on one zero, their energies agreed within 0.13 meV per atom in nine of ten, but about one magnetic run in fifty ended in another state."}, "notes": ["A learned potential took the relaxation's first steps, and DFT finished it. No distortion of lower symmetry was looked for, except any that an order of spins or orbitals brings, so the crystal may be unstable against one.", "The hull is built from a list of measured and predicted phases of these elements, in the same method. Most of those were relaxed by a learned potential and then loosely by DFT, which in a few left the potential's cell as it was.", "In our tests the cohesive energies of 22 transition metals missed by 0.4 eV per atom on average, and a compound carries its elements' errors in proportion.", "The states at the Fermi level are averaged over about 0.1 eV.", "The formation energy is relative to hcp Y (ferromagnetic in r²SCAN, unlike the real metal; the moments lower that metal by about 40 meV per Y atom), ω-Zr (lower in r²SCAN than its usual form) and fcc Rh.", "Our list of phases has no other structure of this formula, so none was compared."], "values": {"formation_energy_eV_per_atom": -0.857, "energy_above_hull_meV_per_atom": 16, "cohesive_energy_eV_per_atom": 6.03, "band_gap_eV": 0.0, "states_at_fermi_level_per_eV_per_atom": 0.69, "unenhanced_sommerfeld_coefficient_mJ_per_K2_per_mol_of_atoms": 1.63, "density_g_per_cm3": 8.47, "volume_Å3_per_atom": 18.91, "magnetic_order": "none", "dimensions_of_bonding": 3, "is_polar": false, "nearest_neighbours_Å": {"Zr–Rh": 2.8, "Y–Rh": 3.03}, "neighbours": {"Y": "8 Rh at 3.03 Å, 4 Y at 3.30 Å and 2 Zr at 3.48 Å", "Zr": "8 Rh at 2.80 Å, 4 Zr at 3.30 Å and 2 Y at 3.48 Å", "Rh": "4 Zr at 2.80 Å, 4 Y at 3.03 Å and 5 Rh (1 at 3.10 and 4 at 3.30 Å)"}, "lowest_mixture_of_other_formulas": [{"formula": "ZrRh", "space_group": "Pnma", "share_of_atoms": 0.5, "formation_energy_eV_per_atom": -0.871, "structure_is_from": "the Materials Project"}, {"formula": "YRh", "space_group": "Pm-3m", "share_of_atoms": 0.5, "formation_energy_eV_per_atom": -0.874, "structure_is_from": "the Materials Project"}], "energy_above_that_mixture_meV_per_atom": 16}, "structure": {"cell": {"a": 3.298, "c": 6.954}, "sites": [["Y", "1a", 0, 0, 0], ["Zr", "1b", 0, 0, 0.5], ["Rh", "2h", 0.5, 0.5, 0.2772]], "relaxed_in": "r²SCAN", "before_relaxation": {"source": "a guess, made by putting other elements into a known structure and scaling its cell", "space_group": "P4/mmm", "cell": {"a": 3.353, "c": 6.872}, "sites": [["Y", "1a", 0, 0, 0], ["Zr", "1b", 0, 0, 0.5], ["Rh", "2h", 0.5, 0.5, 0.2681]]}}, "notes_on_the_results": {"notes": ["The relaxed crystal is itself among the listed phases, one from Alexandria.", "No lower state came from starting with parallel or opposed spins."]}, "run_times": {"relaxation_and_ground_state": ["The learned potential PET-MAD, first guess at the structure, which DFT may not use (4 atoms): 9 s on 4 vCPUs (AMD EPYC).", "r²SCAN single point, 17 runs: from 6 s (4 atoms, 432 k-points, light settings) to 17 s (8 atoms, 256 k-points, spin-polarised, light settings) on 4 vCPUs (AMD EPYC), summing to 2.9 min.", "r²SCAN relaxation (4 atoms, 486 k-points, 5 steps): 14 s on 4 vCPUs (AMD EPYC).", "r²SCAN relaxation (4 atoms, 2,744 k-points, 5 steps): 11 s on 16 vCPUs (AMD EPYC).", "r²SCAN single point with band energies (4 atoms, 576 k-points, bands at 270 k-points): 12 s on 4 vCPUs (AMD EPYC).", "Together these used 17 vCPU-minutes."]}}